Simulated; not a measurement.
{"formula": "Cs2SnBr4Cl2", "space_group": "C2/m", "property": "Mössbauer parameters", "of": {"nucleus": "119Sn"}, "method": {"name": "r²SCAN+rVV10", "program": "dft", "known_error": "In our tests its isomer shifts missed 27 measured ones by 0.12 mm/s on average, and its splittings were typically a quarter off, and too large for tin(II)."}, "notes": ["The parameters are for atoms at rest. Velocities are for the γ ray of 23.87 keV. The splitting has the sign of eQVzz, for the excited level's tabulated quadrupole moment Q of −132 mb (Stone, IAEA, INDC(NDS)-0833, 2021).", "The isomer shift is against CaSnO₃ or SnO₂, from the density at the nucleus by a straight line that is fitted to the measured shifts of 27 sites. How well it ranks similar crystals hasn't been tested.", "Spin–orbit coupling is left out, which can move the gradients at and beside Sn. In our tests it moved some heavy elements' by next to nothing, and Bi's in Bi₂Se₃ by over half.", "The remaining notes are on the crystal's structure and ground state.", "The gap of a halide in r²SCAN+rVV10 is typically 25 to 35% too narrow, by our tests."], "values": {"sites": {"Sn": {"isomer_shift_mm_per_s": 0.91, "quadrupole_splitting_mm_per_s": -0.04, "Vzz_1e21_V_per_m2": 0.43, "asymmetry": 0.79, "Vzz_axis": "at 48° to its shortest bond (to Cl)"}}}, "structure": {"cell": {"a": 12.848, "b": 7.478, "c": 6.229, "beta": 89.28}, "sites": [["Cs", "4i", 0.3309, 0, 0.2573], ["Sn", "2a", 0, 0, 0], ["Br", "8j", 0.0838, 0.2497, 0.2353], ["Cl", "4i", 0.1591, 0, 0.7744]], "relaxed_in": "r²SCAN+rVV10", "starting_structure": "a calculated one from the Alexandria database"}, "ground_state": {"method": "r²SCAN+rVV10", "program": "dft", "energy_above_hull_meV_per_atom": 35, "magnetic_order": "none"}, "notes_on_the_results": {"notes": ["By Löwdin's projections, Sn's valence shell holds 1.12 s and 1.84 p electrons, of which the p orbital along the axis of Vzz holds 0.61 electrons, and the two across it 0.62 each on average. These counts move charge from anions to cations, so they compare only between sites with like neighbours, and to about 0.03 electron. In our tests an imbalance of under 0.2 electron followed the gradient poorly. In a few test crystals an s electron was worth about +3.6 mm/s of shift, and a p electron −0.4."]}, "run_times": {"this_property": ["r²SCAN+rVV10 single point with electric field gradients (9 atoms, 120 k-points): 32 s on 4 vCPUs (Intel Xeon).", "r²SCAN+rVV10 single point (9 atoms, 120 k-points): 38 s on 4 vCPUs (Intel Xeon).", "Together these used 4.7 vCPU-minutes."]}}